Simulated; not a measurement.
{"formula": "Cs2NaSbF6", "space_group": "R-3m", "property": "effective masses", "method": {"name": "r²SCAN without spin–orbit coupling or phonons, as the bare bands' conductivity masses, averaged over each edge's carriers at 300 K", "program": "The DFT code and BoltzTraP2 26.3.1"}, "notes": ["A carrier's mass is the harmonic mean over directions.", "The distance to the next band is the least at one k-point, among the states within 0.1 eV of the edge.", "Spin–orbit coupling on its heavy atoms can change the masses markedly.", "Coordinates of k are in the reciprocal axes of the conventional cell.", "The remaining notes are on the crystal's structure and ground state.", "The gap of a halide in r²SCAN is typically 25 to 35% too narrow, by our tests.", "With spin–orbit coupling a gap in r²SCAN is usually too narrow, so it needn't be nearer the real one than the gap without."], "caution": "Some of these results are doubtful; see the notes after them.", "structure": {"cell": {"a": 6.488, "c": 32.272}, "sites": [["Cs", "6c", 0, 0, 0.1257], ["Cs", "6c", 0, 0, 0.2815], ["Na", "6c", 0, 0, 0.4045], ["Sb", "3a", 0, 0, 0], ["Sb", "3b", 0, 0, 0.5], ["F", "18h", 0.1523, 0.8477, 0.4573], ["F", "18h", 0.1589, 0.8411, 0.0398]], "relaxed_in": "r²SCAN", "starting_structure": "a calculated one from the Open Quantum Materials Database"}, "values": {"electron_mass_mₑ": 3.4, "electron_masses_by_direction_mₑ": {"in the ab plane": 2.3, "along c": "over 50"}, "electron_density_of_states_mass_mₑ": 6.7, "effective_density_of_conduction_states_at_300_K_per_cm3": 4.4e+20, "conduction_bottom_at": "Γ", "distance_to_the_next_conduction_band_eV": 0.0, "hole_mass_mₑ": 13, "hole_masses_by_direction_mₑ": {"in the ab plane": 12, "along c": 15}, "hole_density_of_states_mass_mₑ": 23, "effective_density_of_valence_states_at_300_K_per_cm3": 2.8e+21, "valence_top_at": "near k = (0.26, 0.26, 0)", "distance_to_the_next_valence_band_eV": 0.0}, "ground_state": {"method": "r²SCAN", "program": "dft", "energy_above_hull_meV_per_atom": 86, "magnetic_order": "none"}, "notes_on_the_results": {"notes": ["Two bands meet at the conduction bottom, to within 5 meV.", "The remaining notes are on the crystal's structure and ground state.", "Another structure of this formula, one from the Materials Project in space group Fm-3m, lies 22 meV per atom below the crystal."], "on_the_method": {"known_error": "We have no test on bands as narrow as its electrons' and holes', whose masses depend strongly on the functional, and whose real carriers often hop as small polarons."}}, "run_times": {"this_property": ["r²SCAN single point with band energies, 5 runs (20 atoms, 36 k-points): from 14 s (bands at 73 k-points) to 45 s (bands at 320 k-points) on 16 vCPUs (Intel Xeon), summing to 2.5 min.", "r²SCAN single point with band energies (20 atoms, 36 k-points, bands at 2 k-points): 10 s on 4 vCPUs (Intel Xeon).", "BoltzTraP2, band interpolation and Boltzmann transport (20 atoms, 7 bands, 236 irreducible k-points): 4 s on 4 vCPUs (Intel Xeon).", "Together these used 40 vCPU-minutes."]}}